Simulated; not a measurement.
{"formula": "C8H15AlN4O8P2", "space_group": "P-1", "property": "electric field gradients and quadrupole couplings", "method": {"name": "r²SCAN+rVV10", "program": "dft", "known_error": "In our tests on 74 crystals, 83 quadrupole couplings of various elements lay typically 10% from the measured ones, and within 25% four times in five, though small ones can be far off."}, "notes": ["The gradients are for atoms at rest. Vzz is the tensor's principal value of largest size. A coupling is the size of eQVzz/h, for the isotope's tabulated quadrupole moment Q (Stone, IAEA, INDC(NDS)-0833, 2021). A site's number counts its element's sites in the structure's order.", "Our tests had no ²H, and no ¹⁴N in a molecule. Where water or a CH₃, NH₃ or NH₄ group turns, a measured coupling is an average, and can be far smaller.", "The remaining notes are on the crystal's structure and ground state.", "The gap in r²SCAN+rVV10 is typically 20 to 30% too narrow, by our tests."], "caution": "Some of these results are doubtful; see the notes after them.", "structure": {"cell": {"a": 8.422, "b": 9.465, "c": 9.988, "alpha": 109.28, "beta": 90.65, "gamma": 105.17}, "sites": [["Al", "2i", 0.2407, 0.4901, 0.4548], ["C", "2i", 0.0548, 0.9111, 0.7754], ["C", "2i", 0.1488, 0.8938, 0.8774], ["C", "2i", 0.1722, 0.1454, 0.933], ["C", "2i", 0.2174, 0.3152, 0.0085], ["C", "2i", 0.3193, 0.1327, 0.5659], ["C", "2i", 0.3289, 0.9936, 0.5712], ["C", "2i", 0.3871, 0.7399, 0.117], ["C", "2i", 0.5082, 0.8199, 0.2452], ["P", "2i", 0.0067, 0.3913, 0.6735], ["P", "2i", 0.4983, 0.3249, 0.2961], ["O", "2i", 0.0442, 0.7656, 0.3117], ["O", "2i", 0.0955, 0.3881, 0.5378], ["O", "2i", 0.1252, 0.5194, 0.8047], ["O", "2i", 0.1444, 0.5468, 0.3345], ["O", "2i", 0.3371, 0.3534, 0.3587], ["O", "2i", 0.3781, 0.6554, 0.5769], ["O", "2i", 0.4279, 0.5516, 0.7707], ["O", "2i", 0.4616, 0.1587, 0.1938], ["N", "2i", 0.0714, 0.068, 0.8123], ["N", "2i", 0.2204, 0.0409, 0.9743], ["N", "2i", 0.4216, 0.2469, 0.6808], ["N", "2i", 0.4358, 0.0261, 0.6892], ["H", "2i", 0.0179, 0.173, 0.3207], ["H", "2i", 0.0215, 0.1256, 0.7563], ["H", "2i", 0.1532, 0.3434, 0.1042], ["H", "2i", 0.1705, 0.7901, 0.8869], ["H", "2i", 0.1825, 0.3727, 0.9395], ["H", "2i", 0.249, 0.5328, 0.7933], ["H", "2i", 0.2501, 0.161, 0.4921], ["H", "2i", 0.2626, 0.7424, 0.1459], ["H", "2i", 0.2688, 0.8767, 0.5013], ["H", "2i", 0.3069, 0.0744, 0.063], ["H", "2i", 0.3498, 0.3607, 0.0436], ["H", "2i", 0.4178, 0.7963, 0.0375], ["H", "2i", 0.3875, 0.6188, 0.0695], ["H", "2i", 0.4354, 0.3662, 0.7107], ["H", "2i", 0.4709, 0.9466, 0.7266]], "relaxed_in": "r²SCAN+rVV10", "starting_structure": "a measured one from the Crystallography Open Database"}, "values": {"sites": {"Al": {"Vzz_1e21_V_per_m2": 0.56, "asymmetry": 0.78, "Vzz_axis": "towards a neighbouring O", "isotope": "27Al", "quadrupole_coupling_size_MHz": 1.98, "highest_NQR_line_MHz": 0.543}, "C1": {"Vzz_1e21_V_per_m2": -2.45, "asymmetry": 0.41}, "C2": {"Vzz_1e21_V_per_m2": -2.53, "asymmetry": 0.39}, "C3": {"Vzz_1e21_V_per_m2": -1.98, "asymmetry": 0.39}, "C4": {"Vzz_1e21_V_per_m2": 1.56, "asymmetry": 0.24}, "C5": {"Vzz_1e21_V_per_m2": -2.51, "asymmetry": 0.47}, "C6": {"Vzz_1e21_V_per_m2": -2.6, "asymmetry": 0.31}, "C7": {"Vzz_1e21_V_per_m2": 1.49, "asymmetry": 0.06}, "C8": {"Vzz_1e21_V_per_m2": -1.86, "asymmetry": 0.32}, "P1": {"Vzz_1e21_V_per_m2": -4.35, "asymmetry": 0.45}, "P2": {"Vzz_1e21_V_per_m2": -3.33, "asymmetry": 0.67}, "O1": {"Vzz_1e21_V_per_m2": 8.35, "asymmetry": 0.07, "isotope": "17O", "quadrupole_coupling_size_MHz": 5.17, "highest_NQR_line_MHz": 1.55}, "O2": {"Vzz_1e21_V_per_m2": 10.1, "asymmetry": 0.11, "isotope": "17O", "quadrupole_coupling_size_MHz": 6.27, "highest_NQR_line_MHz": 1.88}, "O3": {"Vzz_1e21_V_per_m2": 11.1, "asymmetry": 0.8, "isotope": "17O", "quadrupole_coupling_size_MHz": 6.86, "highest_NQR_line_MHz": 1.88}, "O4": {"Vzz_1e21_V_per_m2": 9.88, "asymmetry": 0.21, "isotope": "17O", "quadrupole_coupling_size_MHz": 6.12, "highest_NQR_line_MHz": 1.82}, "O5": {"Vzz_1e21_V_per_m2": 10.1, "asymmetry": 0.12, "isotope": "17O", "quadrupole_coupling_size_MHz": 6.25, "highest_NQR_line_MHz": 1.87}, "O6": {"Vzz_1e21_V_per_m2": 9.5, "asymmetry": 0.21, "isotope": "17O", "quadrupole_coupling_size_MHz": 5.88, "highest_NQR_line_MHz": 1.75}, "O7": {"Vzz_1e21_V_per_m2": 8.25, "asymmetry": 0.29, "isotope": "17O", "quadrupole_coupling_size_MHz": 5.11, "highest_NQR_line_MHz": 1.51}, "O8": {"Vzz_1e21_V_per_m2": 8.18, "asymmetry": 0.29, "isotope": "17O", "quadrupole_coupling_size_MHz": 5.06, "highest_NQR_line_MHz": 1.49}, "N1": {"Vzz_1e21_V_per_m2": 3.3, "asymmetry": 0.69, "isotope": "14N", "quadrupole_coupling_size_MHz": 1.63, "highest_NQR_line_MHz": 1.5}, "N2": {"Vzz_1e21_V_per_m2": 3.42, "asymmetry": 0.93, "isotope": "14N", "quadrupole_coupling_size_MHz": 1.69, "highest_NQR_line_MHz": 1.66}, "N3": {"Vzz_1e21_V_per_m2": 3.29, "asymmetry": 0.98, "isotope": "14N", "quadrupole_coupling_size_MHz": 1.63, "highest_NQR_line_MHz": 1.62}, "N4": {"Vzz_1e21_V_per_m2": 3.3, "asymmetry": 0.81, "isotope": "14N", "quadrupole_coupling_size_MHz": 1.63, "highest_NQR_line_MHz": 1.55}, "H1": {"Vzz_1e21_V_per_m2": 2.92, "asymmetry": 0.11, "isotope": "2H", "quadrupole_coupling_size_MHz": 0.202, "highest_NQR_line_MHz": 0.157}, "H2": {"Vzz_1e21_V_per_m2": 2.11, "asymmetry": 0.19, "isotope": "2H", "quadrupole_coupling_size_MHz": 0.146, "highest_NQR_line_MHz": 0.116}, "H3": {"Vzz_1e21_V_per_m2": 2.72, "asymmetry": 0.04, "isotope": "2H", "quadrupole_coupling_size_MHz": 0.188, "highest_NQR_line_MHz": 0.143}, "H4": {"Vzz_1e21_V_per_m2": 2.89, "asymmetry": 0.09, "isotope": "2H", "quadrupole_coupling_size_MHz": 0.2, "highest_NQR_line_MHz": 0.154}, "H5": {"Vzz_1e21_V_per_m2": 2.72, "asymmetry": 0.06, "isotope": "2H", "quadrupole_coupling_size_MHz": 0.188, "highest_NQR_line_MHz": 0.143}, "H6": {"Vzz_1e21_V_per_m2": 1.94, "asymmetry": 0.12, "isotope": "2H", "quadrupole_coupling_size_MHz": 0.134, "highest_NQR_line_MHz": 0.104}, "H7": {"Vzz_1e21_V_per_m2": 2.97, "asymmetry": 0.1, "isotope": "2H", "quadrupole_coupling_size_MHz": 0.205, "highest_NQR_line_MHz": 0.159}, "H8": {"Vzz_1e21_V_per_m2": 2.65, "asymmetry": 0.03, "isotope": "2H", "quadrupole_coupling_size_MHz": 0.183, "highest_NQR_line_MHz": 0.139}, "H9": {"Vzz_1e21_V_per_m2": 2.94, "asymmetry": 0.06, "isotope": "2H", "quadrupole_coupling_size_MHz": 0.203, "highest_NQR_line_MHz": 0.155}, "H10": {"Vzz_1e21_V_per_m2": 2.22, "asymmetry": 0.19, "isotope": "2H", "quadrupole_coupling_size_MHz": 0.153, "highest_NQR_line_MHz": 0.122}, "H11": {"Vzz_1e21_V_per_m2": 2.69, "asymmetry": 0.05, "isotope": "2H", "quadrupole_coupling_size_MHz": 0.186, "highest_NQR_line_MHz": 0.142}, "H12": {"Vzz_1e21_V_per_m2": 2.71, "asymmetry": 0.05, "isotope": "2H", "quadrupole_coupling_size_MHz": 0.187, "highest_NQR_line_MHz": 0.142}, "H13": {"Vzz_1e21_V_per_m2": 2.85, "asymmetry": 0.05, "isotope": "2H", "quadrupole_coupling_size_MHz": 0.197, "highest_NQR_line_MHz": 0.15}, "H14": {"Vzz_1e21_V_per_m2": 2.31, "asymmetry": 0.17, "isotope": "2H", "quadrupole_coupling_size_MHz": 0.159, "highest_NQR_line_MHz": 0.126}, "H15": {"Vzz_1e21_V_per_m2": 2.24, "asymmetry": 0.18, "isotope": "2H", "quadrupole_coupling_size_MHz": 0.155, "highest_NQR_line_MHz": 0.123}}}, "ground_state": {"method": "r²SCAN+rVV10", "program": "dft", "energy_above_hull_meV_per_atom": 117, "magnetic_order": "none"}, "notes_on_the_results": {"notes": ["By Löwdin's projections, Al's p orbital along the axis of Vzz holds 0.38 electrons, and the two across it 0.38 each on average. These counts move charge from anions to cations, so they compare only between sites with like neighbours, and to about 0.03 electron. In our tests an imbalance of under 0.2 electron followed the gradient poorly.", "Where the asymmetry is near 1, Vzz's sign and axis say little."]}, "run_times": {"this_property": ["r²SCAN+rVV10 single point with electric field gradients (76 atoms, 60 k-points): 34 s on 16 vCPUs (AMD EPYC).", "r²SCAN+rVV10 single point (76 atoms, 60 k-points): 62 s on 16 vCPUs (AMD EPYC).", "Together these used 26 vCPU-minutes."]}}